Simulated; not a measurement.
{"formula": "Ca3PN", "space_group": "Pnma", "property": "electronic permittivity and Born charges", "method": {"name": "HSE06 perturbation theory, with the ions held, on the structure from r²SCAN", "program": "dft", "known_error": "In our tests of HSE06 on 19 crystals without moments, the electronic permittivity was typically 2% from the measured one, and at worst 35% too low."}, "notes": ["The indices and the reflectance, at normal incidence, hold well below the gap and above the vibrations, and the polarisability is by Clausius and Mossotti's relation. A single permittivity is a mean over directions, and the single index and the reflectance follow from the mean electronic permittivity. The principal indices are listed lowest first, and the birefringence is their spread.", "Tensors have x along a and y in the plane of a and b, and a Born tensor is that of the atom at its site's listed position, with a row for each direction of the field. An element's sites are numbered in the structure's order.", "The structure's stability wasn't tested in HSE06.", "The remaining notes are on the crystal's structure and ground state.", "The gap in r²SCAN is typically 20 to 30% too narrow, by our tests."], "caution": "Some of these results are doubtful; see the notes after them.", "structure": {"cell": {"a": 6.701, "b": 9.403, "c": 6.616}, "sites": [["Ca", "4c", 0.0183, 0.25, 0.0653], ["Ca", "8d", 0.2089, 0.0345, 0.7087], ["P", "4c", 0.4628, 0.25, 0.9929], ["N", "4a", 0, 0, 0]], "relaxed_in": "r²SCAN", "starting_structure": "a guess, made by putting other elements into another crystal's structure, and relaxing or resizing it with learned potentials"}, "values": {"electronic_permittivity": 6.39, "refractive_index": 2.53, "principal_refractive_indices": [2.516, 2.521, 2.545], "birefringence": 0.029, "reflectance_below_the_gap": 0.187, "electronic_polarisability_Å3_per_formula_unit": 16.0, "electronic_permittivity_tensor": [[6.47, 0, 0], [0, 6.35, 0], [0, 0, 6.33]], "born_charges_e": [{"site": "Ca1", "mean": 2.25, "tensor": [[2.26, 0, -0.14], [0, 2.25, 0], [-0.04, 0, 2.23]]}, {"site": "Ca2", "mean": 2.24, "tensor": [[2.25, 0.03, 0.01], [-0.03, 2.26, 0.18], [0.03, 0.16, 2.22]]}, {"site": "P", "mean": -3.04, "tensor": [[-3.05, 0, 0.03], [0, -3.07, 0], [0.06, 0, -3.02]]}, {"site": "N", "mean": -3.68, "tensor": [[-3.71, -0.14, 0.26], [-0.2, -3.71, -0.18], [-0.28, 0.28, -3.64]]}]}, "ground_state": {"method": "r²SCAN", "program": "dft", "energy_above_hull_meV_per_atom": 0, "magnetic_order": "none"}, "notes_on_the_results": {"notes": ["Those differ slightly, which adds to the error of any difference between the runs, and can by itself fail a check.", "The field's k-mesh was a little too coarse. So HSE06's response is corrected by two thirds of the change that r²SCAN shows from that mesh to a converged one, since HSE06's electronic permittivity changed by about that share in our tests. Uncorrected, the mean electronic permittivity is 6.33."]}, "run_times": {"this_property": ["HSE06 single point (20 atoms, 18 k-points): 31 s on 16 vCPUs (Intel Xeon).", "HSE06 DFPT permittivity and Born charges with their ground state (20 atoms, 18 k-points): 14 min on 32 vCPUs (Intel Xeon).", "r²SCAN DFPT permittivity and Born charges with their ground state (20 atoms, 18 k-points): 71 s on 16 vCPUs (Intel Xeon).", "r²SCAN DFPT permittivity and Born charges with their ground state (20 atoms, 36 k-points, further k-points of its own for the field's response): 40 s on 16 vCPUs (AMD EPYC).", "Together these used 8.2 vCPU-hours."]}}